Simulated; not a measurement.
{"formula": "ZnSO4·7H2O", "space_group": "P2_12_12_1", "property": "the elastic constants, and the bulk, shear and Young's moduli", "method": {"name": "small strains, starting from the crystal as relaxed in r²SCAN+D3", "program": "our DFT code", "run_in": "r²SCAN+D3", "as_run": ["Our DFT code strained the relaxed crystal, in r²SCAN+D3."], "in_general": "The cell is strained slightly along each independent direction, its atoms are relaxed, and the elastic constants are read from the stresses, in the ground state's own method and magnetic order. The moduli are Hill's means for a dense polycrystal at 0 K. They say how a perfect crystal gives at first, and nothing of when it yields or breaks. Our DFT code, VASP or ABINIT gives the forces and stresses, and our own scripts fit the constants to them. Outside our DFT code they also relax the atoms, and they correct VASP's stress for its cutoff.", "caveats": ["The moduli of chains, molecules or separate atoms can depend strongly on how dispersion forces are treated. In our tests on seven such crystals, rVV10 multiplied r²SCAN's bulk modulus by 1.0 to 2.1, most in a noble gas and least in those with hydrogen bonds."]}, "notes": ["Our DFT code strained the relaxed crystal, in r²SCAN+D3.", "The moduli of chains, molecules or separate atoms can depend strongly on how dispersion forces are treated. In our tests on seven such crystals, rVV10 multiplied r²SCAN's bulk modulus by 1.0 to 2.1, most in a noble gas and least in those with hydrogen bonds."], "structure": {"cell": {"a": 6.667, "b": 11.739, "c": 11.873}, "sites": [["Zn", "4a", 0.0408, 0.0827, 0.3962], ["H", "4a", -0.0102, 0.5181, 0.3652], ["H", "4a", 0.0147, 0.8964, 0.5257], ["H", "4a", 0.0234, 0.637, 0.8861], ["H", "4a", 0.0526, 0.5679, 0.4817], ["H", "4a", 0.1039, 0.2687, 0.2794], ["H", "4a", 0.1302, 0.7666, 0.1965], ["H", "4a", 0.0896, 0.905, -0.0024], ["H", "4a", 0.2241, 0.5816, 0.9369], ["H", "4a", 0.1626, 0.7792, 0.966], ["H", "4a", 0.1982, 0.8788, 0.4456], ["H", "4a", 0.1869, 0.4209, 0.7243], ["H", "4a", 0.1976, 0.9193, 0.7235], ["H", "4a", 0.2435, 0.5443, 0.6803], ["H", "4a", 0.2529, 0.9535, 0.2471], ["S", "4a", 0.0037, 0.2228, 0.8242], ["O", "4a", 0.001, 0.2448, 0.3335], ["O", "4a", 0.0181, 0.3492, 0.8249], ["O", "4a", 0.0677, 0.5012, 0.4331], ["O", "4a", 0.0703, 0.1767, 0.9331], ["O", "4a", 0.0686, 0.9183, 0.4525], ["O", "4a", 0.1069, 0.6304, 0.9536], ["O", "4a", 0.1352, 0.1777, 0.7318], ["O", "4a", 0.2047, 0.6875, 0.6984], ["O", "4a", 0.1911, 0.0296, 0.2442], ["O", "4a", 0.1887, 0.8603, 0.9551], ["O", "4a", 0.2381, 0.5376, 0.1669]], "relaxed_in": "r²SCAN+D3", "starting_structure": "a measured one from the Crystallography Open Database"}, "values": {"bulk_modulus_in_GPa": 29, "shear_modulus_in_GPa": 11, "Young's_modulus_in_GPa": 30}, "notes_on_the_results": {"notes": ["Elastic constants in GPa (atoms relaxed under strains of about 1%, x along a and y in the plane of a and b): C₁₁ = 41.1, C₁₂ = 24.6, C₁₃ = 24.0, C₂₂ = 44.0, C₂₃ = 22.2, C₃₃ = 36.8, C₄₄ = 12.0, C₅₅ = 11.0, C₆₆ = 19.7.", "A polycrystal, by Hill's mean: bulk modulus 29.2 GPa, shear modulus 11.4 GPa, Young's modulus 30.2 GPa, Poisson's ratio 0.33."]}, "run_times": {"this_calculation": ["Our DFT code, r²SCAN+D3 relaxation in a fixed cell for the elastic constants, 7 runs (108 atoms, 24 k-points): from 45 s (1 step) to 7.2 min (6 steps) on 16 vCPUs, summing to 16 min."]}}